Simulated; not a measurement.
{"formula": "C12H15N7O2", "space_group": "P2_1/m", "property": "Bader charges", "method": {"name": "r²SCAN+rVV10, with Bader's analysis of the density", "program": "our DFT code", "known_error": "In our tests on over 100 crystals, our DFT code's and VASP's mean charges of an element differed by 0.01 e in the median, and by about 0.3 e at most, in perchlorates, where our DFT code's match a calculation with all the electrons."}, "notes": ["Sites are numbered by element in the order of the structure's list, and are given only where an element's atoms differ by 0.05 e or more.", "A Bader charge is not an oxidation state: in a salt it's usually smaller, and in an alloy it also counts how the atoms share the space.", "Our own script averages the atoms' charges, and gives any maximum of the density on a bond between two like atoms of a non-metal or metalloid to those atoms.", "The remaining notes are on the crystal's structure and ground state.", "In a crystal of molecules, the gap in r²SCAN+rVV10 was typically 35 to 45% narrower than by G₀W₀ in our tests."], "values": {"mean_charges_e": {"C": 0.78, "H": 0.15, "O": -1.25, "N": -1.32}, "charges_of_unlike_sites_e": {"C1": 0.48, "C2": 0.41, "C3": 1.01, "C4": 1.99, "C5": 1.06, "C6": 0.32, "C7": 0.33, "C8": 0.01, "C9": 1.16, "C10": 1.18, "C11": 0.05, "C12": 1.42, "H1": 0.12, "H2": 0.53, "H3": 0.04, "H4": 0.13, "H5": 0.06, "H6": 0.49, "H7": 0.0, "H8": 0.52, "H9": 0.03, "H10": 0.04, "H11": 0.07, "H12": 0.09, "N1": -1.3, "N2": -1.35, "N3": -1.27, "N4": -1.31, "N5": -1.34, "N6": -1.35, "N7": -1.3}, "mean_basin_volumes_Å3": {"C": 7.6, "H": 5.6, "O": 17.1, "N": 14.0}}, "structure": {"cell": {"a": 8.183, "b": 6.152, "c": 12.75, "beta": 106.52}, "sites": [["C", "2e", 0.0231, 0.25, 0.3505], ["C", "2e", 0.0778, 0.25, 0.8432], ["C", "2e", 0.113, 0.25, 0.461], ["C", "2e", 0.2524, 0.25, 0.0289], ["C", "2e", 0.2866, 0.25, 0.3579], ["C", "2e", 0.391, 0.25, 0.8845], ["C", "2e", 0.4255, 0.25, 0.5616], ["C", "2e", 0.7565, 0.25, 0.7933], ["C", "2e", 0.8435, 0.25, 0.3248], ["C", "2e", 0.878, 0.25, 0.511], ["C", "2e", 0.9303, 0.25, 0.8718], ["C", "2e", 0.9411, 0.25, 0.9863], ["H", "2e", 0.0798, 0.25, 0.7583], ["H", "2e", 0.114, 0.25, 0.1406], ["H", "2e", 0.3544, 0.25, 0.7955], ["H", "2e", 0.4066, 0.25, 0.3378], ["H", "2e", 0.5415, 0.25, 0.5358], ["H", "2e", 0.6145, 0.25, 0.2067], ["H", "2e", 0.7635, 0.25, 0.7094], ["H", "2e", 0.7906, 0.25, 0.1567], ["H", "2e", 0.8147, 0.25, 0.5753], ["H", "4f", 0.3151, 0.6068, 0.1943], ["H", "4f", 0.4209, 0.1049, 0.61], ["H", "4f", 0.4664, 0.1058, 0.9156], ["O", "2e", 0.3924, 0.25, 0.0979], ["O", "2e", 0.8153, 0.25, 0.022], ["N", "2e", 0.0474, 0.25, 0.5458], ["N", "2e", 0.1034, 0.25, 0.0572], ["N", "2e", 0.1342, 0.25, 0.287], ["N", "2e", 0.2349, 0.25, 0.9183], ["N", "2e", 0.2819, 0.25, 0.4642], ["N", "2e", 0.7427, 0.25, 0.2226], ["N", "2e", 0.7738, 0.25, 0.4092]], "relaxed_in": "r²SCAN+rVV10", "starting_structure": "a measured one from the Crystallography Open Database"}, "ground_state": {"method": "r²SCAN+rVV10", "program": "our DFT code", "energy_above_hull_meV_per_atom": 138, "magnetic_order": "none"}, "run_times": {"this_property": ["Our DFT code, r²SCAN+rVV10 single point with Bader charges (72 atoms, 72 k-points): 30 s on 16 vCPUs (AMD EPYC)."]}}